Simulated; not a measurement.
{"formula": "Hf2CoGe2", "space_group": "C2/m", "property": "orbital make-up of the electronic states", "method": {"name": "r²SCAN, with Löwdin's projections of the states", "program": "our DFT code", "known_error": "In our tests on 61 crystals, our DFT code and VASP agreed within 0.05 eV on a centre and 1 point on a share nine times in ten, but another choice of orbitals often changes a share by 10 to 60% of itself, and typically moves a centre by 0.1 eV, or by 0.3 for an early metal's d and 0.7 for a metal's p."}, "notes": ["Our DFT code projects the states on free atoms' orbitals, made orthogonal by Löwdin's method, and our own script averages over energy, so counts and shares are approximate.", "A shell's centre is the mean energy of the middle 80% of its filled states, over all its element's atoms, and its marks are the means around their 10% and 90% points. Its count includes its share of the bonds, so a formally empty shell has one too.", "Energies are from the Fermi level, and states are counted down to −12 eV, or −17 for Hf 5d, Ge 4s and Ge 4p. A shell may have gaps between its marks, so its centre is a mean and needn't be a level. Weight in a distant band can pull a mark far out, and the centre too.", "Densities of states are of both spins, and are converged to about 5%, except beside narrow peaks and in dips. Those at the Fermi level are averaged over about 0.1 eV, so beside a steep edge they take in its tail.", "The rest of the states lies in shells that aren't named, such as most elements' outer s, or in no orbital, as between the atoms. Most metals' empty p shells aren't projected on, so their neighbours' counts and shares take in part of that weight.", "These states are calculated without spin–orbit coupling, which would split Hf 5d.", "The remaining notes are on the crystal's structure and ground state.", "r²SCAN puts the magnetic metals Cr, Fe and Co too low in energy beside many of their compounds, so one that has been made can seem unstable, most of all where that element is among its competing phases."], "structure": {"cell": {"a": 9.725, "b": 3.907, "c": 9.635, "beta": 117.09}, "sites": [["Hf", "4i", 0.0047, 0, 0.1733], ["Hf", "4i", 0.1866, 0, 0.6125], ["Co", "4i", 0.2832, 0, 0.1652], ["Ge", "4i", 0.3449, 0, 0.9438], ["Ge", "4i", 0.4702, 0, 0.6195]], "relaxed_in": "r²SCAN", "starting_structure": "a calculated one, made by putting other elements into a structure from the Materials Project or the Crystallography Open Database and relaxing it with the learned potential PET-OMat"}, "values": {"filled_shells": {"Hf 5d": {"electrons_per_atom": 3.1, "centre_eV": -2.51, "lower_mark_eV": -7.3, "upper_mark_eV": -0.4}, "Co 3d": {"electrons_per_atom": 8.0, "centre_eV": -1.78, "lower_mark_eV": -3.6, "upper_mark_eV": -0.6}, "Ge 4s": {"electrons_per_atom": 1.3, "centre_eV": -9.5, "lower_mark_eV": -11.4, "upper_mark_eV": -5.3}, "Ge 4p": {"electrons_per_atom": 3.0, "centre_eV": -3.7, "lower_mark_eV": -6.8, "upper_mark_eV": -1.4}}, "states_at_the_fermi_level_per_eV_per_atom": 0.56, "mean_states_per_eV_per_atom_in_ranges_from_the_fermi_level": {"−1.5 to 0 eV": 0.87, "−0.3 to 0 eV": 0.76, "0 to 0.3 eV": 0.42, "0 to 1.5 eV": 0.42}, "shares_at_the_fermi_level_percent": {"Hf 5d": 48, "Co 3d": 36, "Ge 4p": 11, "Ge 4s": 1, "the rest": 5}, "states_at_the_fermi_level_per_eV_per_atom_of_its_element": {"Hf 5d": 0.67, "Co 3d": 1.01, "Ge 4s": 0.013, "Ge 4p": 0.15}}, "ground_state": {"method": "r²SCAN", "program": "our DFT code", "energy_above_hull_meV_per_atom": 13, "magnetic_order": "none"}, "notes_on_the_results": {"notes": ["Within 1.5 eV of the Fermi level the density of states, per eV and atom and averaged over about 0.1 eV, is highest (1.30) at −1.30 eV. It stays above half of that from −2.18 to −0.68 eV, which reaches beyond those 1.5 eV. Within 1.5 eV of the Fermi level it is lowest (0.29) at +1.35 eV."]}, "run_times": {"this_property": ["Our DFT code, r²SCAN single point with density of states (10 atoms, 10×10×10 k-mesh, 19×19×19 k-mesh for the density of states): 3.1 min on 16 vCPUs (AMD EPYC)."]}}